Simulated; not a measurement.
{"formula": "LaCuO2", "space_group": "R-3m", "property": "large polarons", "method": {"name": "r²SCAN, by Fröhlich's model and Feynman's solution of it, from the band masses, the Born charges and the vibrations at Γ", "program": "dft", "known_error": "In our tests on six simple semiconductors and halides, the electrons' coupling lay within 20% of the value that follows from measurements in five (listed by Devreese, arXiv:cond-mat/0004497) and was half of it in CuCl (whose measured phonon we took from memory), and holes, edges of d or f bands and compounds of Pb, Bi or Po weren't tested."}, "notes": ["Masses are in electron masses, at the polar phonons' energy from each band edge, and α is the Fröhlich coupling. The model leaves out short-range forces, which can trap a carrier whatever its α.", "Here k is in the reciprocal vectors of the cell that is given.", "The remaining notes are on the crystal's structure and ground state.", "r²SCAN binds monovalent Cu in oxides too weakly against divalent Cu and the metal, by about 0.1 eV for each Cu atom in our test against measurement. So it makes Cu₂O unstable against CuO and Cu, though the real one is stable.", "r²SCAN puts Cu's and Ag's filled d levels too high, so such a compound's gap is typically 0.8 to 1.5 eV too narrow, and can close."], "structure": {"cell": {"a": 3.852, "c": 16.89}, "sites": [["La", "3a", 0, 0, 0], ["Cu", "3b", 0, 0, 0.5], ["O", "6c", 0, 0, 0.3937]], "relaxed_in": "r²SCAN", "starting_structure": "a measured one from the Crystallography Open Database"}, "values": {"electron_frohlich_coupling": 2.23, "electron_polaron_binding_meV": 103, "electron_polaron_mass_m_e": 1.3, "hole_frohlich_coupling": null, "hole_polaron_binding_meV": null, "hole_polaron_mass_m_e": null, "mean_longitudinal_polar_phonon_meV": 45}, "ground_state": {"method": "r²SCAN", "program": "dft", "energy_above_hull_meV_per_atom": 19, "magnetic_order": "none"}, "notes_on_the_results": {"notes": ["ε∞ is 4.57 and ε₀ is 12.3, and 1/ε∞ − 1/ε₀, as a mean over directions, is 0.136. The longitudinal polar modes that screen most lie between 16 and 82 meV. One mean stands for them only roughly.", "Electrons, at the zone-boundary point k = (0.5, 0, 0.5): the conductivity mass is 0.76, and α uses ⟨√m⟩² = 0.85. Summed over the polar modes, α is 2.23, and with a mean phonon of 45 meV the length √(ħ/2mω) is 10.0 Å. The polaron is bound by 103 meV, and its mass is 1.3. With the band's anisotropy, the coupling is taken to add to the polaron's mass as α = 2.58 would in a round band. By direction and band, the masses run from about 0.40 to 1.6 or more, so one mass stands for them only roughly.", "Holes, at the zone-boundary point k = (0, 0, 1.5): the conductivity mass is 2.5, and α uses ⟨√m⟩² = 3.2, over 2 bands. Summed over the polar modes, α is 4.39, and with a mean phonon of 44 meV the length √(ħ/2mω) is 5.2 Å. The polaron is bound by 207 meV, and its mass is 21. With the band's anisotropy, the coupling is taken to add to the polaron's mass as α = 6.28 would in a round band. The bands' mixing, which is left out, would make the polaron heavier. By direction and band, the masses run from about 0.87 to 23 or more, so one mass stands for them only roughly. The polaron's mass is unsure, since at so strong a coupling it rises steeply with any error in α, and the carrier may trap itself. None of these numbers for the holes counts as a value, since in r²SCAN another valley, or a flat stretch of the band, lies within 0.05 eV of their edge, and the model leaves that out."]}, "run_times": {"this_property": ["r²SCAN DFPT Γ-point phonons, permittivity and Born charges with their ground state (4 atoms, 196 k-points, 256-point k-mesh for the field's response in a reduced basis): 4.0 min on 4 vCPUs (Intel Xeon).", "r²SCAN single point with band energies, 4 runs (4 atoms, 196 k-points): from 3 s (bands at 5 k-points) to 5 s (bands at 98 k-points) on 4 vCPUs (Intel Xeon), summing to 15 s.", "Together these used 17 vCPU-minutes."]}}